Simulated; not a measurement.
{"formula": "Ru5GaAl4", "space_group": "P4/mmm", "property": "optical response and colour of a metal", "method": {"name": "r²SCAN", "program": "dft", "known_error": "In our tests on 21 metals, its reflectance near 633 nm missed the measured one by 4 percentage points in the median, but by 19 to 28 in copper, TiN and AuAl₂, and in an earlier test by 38 in VN."}, "notes": ["The spectrum is that of independent particles, without local fields or spin–orbit coupling. The free electrons' damping isn't calculated, but taken as 0.1 eV. The transitions between bands are smeared by 0.1 eV, and their lifetimes, which would smooth peaks and dips, are left out.", "A reflectance is a flat surface's at normal incidence, and the colour is that of its mirror reflection in daylight. They and ε are means over polarisations. The film is free-standing and has that mean ε, and the sunlight is AM1.5G. The sphere is far smaller than the wavelength, and a value for a range is a mean over photon energy. The dip is the lowest clear local minimum from 390 to 750 nm, and its place is only rough.", "The lowest plasmon is taken as the first energy at which ε₁ rises through zero with an ε₂ under 2, or under 5 if that zero is sharp. The strongest peak of energy loss can lie far higher."], "values": {"unscreened_plasma_energy_of_free_electrons_eV": 7.47, "least_unscreened_plasma_energy_over_polarisations_eV": 7.07, "polarisation_of_plasmon_and_onset": "none, as they are those of the mean ε", "lowest_plasmon_eV": 2.14, "interband_onset_eV": null, "width_of_clear_window_above_plasmon_eV": 0.0, "reflectance_percent": {"450 nm": 36, "550 nm": 22, "633 nm": 59, "650 nm": 68}, "permittivity_at_633_nm": {"ε1": -3.5, "ε2": 2.9}, "dip_in_reflectance": {"wavelength_nm": 550, "reflectance_percent": 22}, "interband_ε2": {"0.5 eV": 18, "0.75 eV": 5.5, "1 eV": 2.8, "1.25 eV": 1.8, "1.5 eV": 1.2, "2 eV": 2.3, "3 eV": 12, "5 eV": 5.7}, "plasmonic_quality_−ε1/ε2_at_633_nm": 1.2, "colour_CIELAB": {"L*": 61, "a*": 28, "b*": -8, "C*": 30}, "sunlight_absorbed_by_an_opaque_piece_percent": 31, "daylight_through_a_10_nm_film_percent": 64, "width_of_hyperbolic_range_eV": 0.0, "absorption_of_a_small_sphere_in_water_um2_per_um3": {"400 to 700 nm": 27, "700 to 1350 nm": 2.5}, "mean_interband_ε2_from_800_to_2500_nm": 4.3}, "structure": {"cell": {"a": 2.986, "c": 14.923}, "sites": [["Ru", "1a", 0, 0, 0], ["Ru", "2g", 0, 0, 0.1995], ["Ru", "2g", 0, 0, 0.3998], ["Ga", "1d", 0.5, 0.5, 0.5], ["Al", "2h", 0.5, 0.5, 0.0997], ["Al", "2h", 0.5, 0.5, 0.2989]], "relaxed_in": "r²SCAN", "starting_structure": "a calculated one from the Open Quantum Materials Database"}, "ground_state": {"method": "r²SCAN", "program": "dft", "energy_above_hull_meV_per_atom": 2, "magnetic_order": "none"}, "notes_on_the_results": {"notes": ["The DFT code found the electrons' ground state again for the spectrum, with its own PAW datasets, at the structure that an earlier build had relaxed. The spectrum's ε₁ includes, at each photon energy, the part from the empty bands above those that are summed, and from the atoms' cores where their datasets allow that.", "The free electrons' plasma energy is 7.47 eV (7.7 across c and 7.1 along c). With the transitions between bands, the lowest plasmon lies at 2.14 eV, where the mean ε₁ rises through zero and ε₂, with the free electrons' part, is 3.6. With such a loss a zero counts only if its width is under a fifth of its energy, and this one's width is 0.43 eV. By axis, the lowest plasmons are: 2.14 eV across c and none under 8 eV (a zero at 2.15 eV is too damped) along c.", "Up to 8 eV, the mean ε₂ of the transitions between bands has local peaks of 12 at 4.1 eV and 11 at 7.1 eV. It is already over 1 at 0.3 eV, the lowest energy that is looked at, so no onset is given. It is over 1 at the plasmon, so no clear window, in which it would stay under 1, opens there.", "Between 0.5 and 5 eV, a small sphere of it in water absorbs with its most prominent peak at 1.95 eV, where its cross-section for each volume is 73 μm² per μm³ and ε is −3.6 + 2.8i. The sphere's plasmon needs ε₁ near −3.5 and a small ε₂."]}, "run_times": {"this_property": ["r²SCAN single point with independent-particle optics (10 atoms, 400 k-points, 70 empty bands, k·p interpolation between the k-points): 66 s on 16 vCPUs (Intel Xeon)."]}}